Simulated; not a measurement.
{"material": "amorphous Si₆₆Al₃₄ oxynitride with 60% N", "nominal_atomic_percent": {"Al": 14.12, "N": 35.08, "O": 23.39, "Si": 27.41}, "how_its_cells_were_made": "The learned potential PET-MAD-S 1.6 cooled 6 melts of about 100 atoms (starting temperature 3700 to 4200 K) at 82 to 93 K/ps, with its pressure corrected to DFT's, to 45% of their starting temperature, and then to 300 K in a few ps. VASP, in r²SCAN+rVV10 without spin, then relaxed each glass's atoms and volume at 0 K. Springs kept the hot anions from pairing. So fast a quench leaves more disorder than a real glass has, and the composition may really crystallise or unmix.", "cell": "Number 5 of 6. One cell's values scatter about the glass's.", "atoms_in_the_cell": {"Al": 14, "N": 36, "O": 23, "Si": 28}, "structure": {"method": "A learned potential's quench, last relaxed in r²SCAN+rVV10 by our DFT code.", "cubic_cell_side_angstrom": 10.326, "positions_angstrom": {"Al": [[0.98, 8.28, 7.42], [5.9, 4.35, 1.29], [5.29, 9.25, 6.31], [3.73, 4.54, 8.03], [3.83, 2.47, 0.23], [3.6, 3.05, 3.14], [4.54, 4.3, 5.44], [7.13, 7.36, 4.75], [1.64, 3.11, 5.7], [7.16, 3.6, 7.16], [4.06, 8.69, 1.24], [9.35, 8.72, 0.94], [0.6, 1.63, 3.8], [9.92, 1.7, 0.47]], "N": [[0.4, 7.44, 1.16], [8.06, 1.62, 0.75], [5.46, 7.4, 5.86], [4.07, 9.97, 7.45], [1.78, 3.18, 3.8], [1.73, 0.25, 3.47], [6.33, 0.66, 8.94], [1.62, 4.27, 1.29], [7.43, 6.52, 3.18], [4.88, 2.82, 4.47], [8.81, 4.45, 7.3], [7.18, 1.87, 6.15], [10.02, 5.37, 2.94], [8.95, 0.96, 7.6], [2.97, 3.61, 9.39], [7.46, 4.01, 2.2], [9.55, 8.63, 7.88], [2.47, 9.47, 1.0], [4.23, 4.34, 1.93], [4.24, 6.34, 8.24], [1.34, 0.18, 8.35], [2.81, 4.41, 6.41], [9.86, 2.5, 2.49], [8.47, 6.96, 5.91], [3.74, 8.58, 4.07], [10.23, 3.21, 9.66], [3.16, 6.67, 0.5], [7.44, 3.16, 8.9], [5.61, 4.61, 6.92], [7.26, 1.4, 3.4], [9.99, 10.08, 10.15], [1.7, 9.35, 6.04], [7.05, 9.36, 6.82], [7.71, 7.84, 0.66], [7.01, 7.02, 8.23], [6.78, 8.91, 3.54]], "O": [[4.77, 8.59, 9.83], [2.46, 1.69, 6.32], [8.54, 5.44, 9.89], [4.81, 10.1, 2.1], [0.45, 4.95, 5.52], [8.98, 0.12, 4.86], [5.89, 5.91, 0.05], [9.05, 9.65, 2.41], [5.61, 2.77, 0.38], [1.62, 8.24, 9.21], [1.11, 5.61, 9.45], [5.24, 7.56, 1.93], [1.36, 1.26, 0.72], [10.27, 2.18, 5.44], [8.29, 4.55, 4.76], [4.54, 5.6, 4.28], [5.33, 0.21, 4.88], [0.94, 6.59, 7.23], [3.41, 1.81, 1.9], [3.87, 0.86, 9.82], [0.82, 7.99, 3.83], [2.24, 6.18, 2.88], [2.64, 6.86, 5.48]], "Si": [[4.07, 7.04, 4.79], [2.33, 0.56, 1.9], [1.93, 9.1, 4.37], [1.74, 5.74, 6.19], [8.95, 1.36, 5.95], [0.7, 6.8, 2.71], [8.13, 8.02, 7.24], [5.1, 9.53, 3.54], [7.27, 0.56, 7.52], [5.69, 6.33, 7.31], [8.9, 4.07, 8.98], [4.76, 10.2, 8.98], [9.16, 5.35, 5.95], [6.89, 2.0, 9.95], [1.38, 4.06, 9.93], [8.09, 2.42, 2.23], [1.47, 6.97, 10.25], [1.47, 9.94, 10.02], [9.94, 10.18, 8.43], [4.5, 6.86, 9.78], [7.42, 6.59, 9.85], [2.45, 0.24, 7.0], [6.13, 1.75, 4.67], [2.95, 5.34, 1.66], [6.84, 7.68, 2.13], [0.63, 3.92, 2.64], [8.32, 5.11, 3.19], [8.04, 10.17, 3.52]]}}, "density": {"method": "The volume that VASP's r²SCAN+rVV10 gave after the learned potential's quench.", "known_error": "It was 4% from the measured density (root mean square) in 45 oxide glasses and dense films.", "g_per_cm3": 3.07}, "thermal_conductivity": {"method": "Calculated by the harmonic theory of Allen and Feldman, in r²SCAN+rVV10 without spin, by our plane-wave PAW DFT code. That relaxed the cell's atoms again at its volume, to 0.003 eV/Å, and found its force constants by perturbation theory, at 500 eV and Γ. They were interpolated to 4×4×4 wavevectors, with the long-ranged forces of the Born charges. A mode's diffusivity sums its couplings to the others by the heat flux, and we gave that sum's delta function a Gaussian's standard deviation of 1.7 meV, which is four spacings of the lower half of the modes. The modes have Bose–Einstein statistics, and the structure is frozen at every temperature. Anharmonicity, the long free paths of sound waves, any electrons' heat and a film's interfaces are left out.", "known_error": "It usually reads low, and it failed its check on films. For about 55 bulk oxide glasses at room temperature, it gave a median 0.8 of the measured value, and 0.65 to 1.1 for eight in ten. About a quarter of those were measured as diffusivities, which we multiplied by our own heat capacities. For 19 oxide and nitride films the median was 0.8 too, but that range was 0.5 to 1.6, and it predicted the changes between one laboratory's films no better than assuming none. In–Zn and In–Ga–Zn oxides read 0.45 to 0.75, and no oxide of Hf or Zr could be checked. Other temperatures are nearly unchecked, and the cold values can be much lower still, as Si₃N₄'s was at 100 K.", "cautions": ["Some of these results are doubtful; see the notes after them."], "at_300_k_w_per_m_k": 1.36, "along_x_y_and_z_at_300_k_w_per_m_k": [1.34, 1.34, 1.41], "by_temperature_w_per_m_k": {"100 K": 0.509, "150 K": 0.819, "200 K": 1.06, "250 K": 1.23, "300 K": 1.36, "400 K": 1.54, "500 K": 1.65, "600 K": 1.71}, "notes_on_the_results": {"cautions": ["In this cell, halving or doubling the Gaussian changes the value at 100 K by 15%."]}}, "dielectric_response": {"method": "Perturbation theory in r²SCAN+rVV10 by our DFT code, on a shifted 2×2×2 mesh, with the ions' part from the harmonic modes at Γ. One soft mode can dominate that part in a cell.", "known_error": "These weren't themselves checked against measurements. In 356 oxide cells both constants were a median 2% above those of a method in VASP, whose static constant erred by about 25% against measured oxides. That one was 1.6 to 1.8 times too high for five of nine films with much La or Zr, and only 0.4 to 0.6 of the four highest measured constants, those of Nb₂O₅, SrTa₂O₆, LaLuO₃ and a bismuth borate.", "electronic_dielectric_constant": 3.58, "static_dielectric_constant": 8.59, "mean_born_charges_e": {"Al": 2.8, "N": -2.35, "O": -1.99, "Si": 3.25}}, "run_times": ["r²SCAN+rVV10 relaxation, perturbation theory with a field and Allen–Feldman sums in our DFT code (101 atoms): 391 s on 16 vCPUs (AMD EPYC)."]}